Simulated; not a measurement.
{"formula": "Sr2BiSbO6", "space_group": "P2_1/c", "property": "relaxed structure and formation energy", "method": {"name": "r²SCAN", "program": "dft", "known_error": "On oxides and halides in our tests, it missed measured formation enthalpies by 0.07 eV per atom and volumes by 1% on average. Its competing phases and elements may have used any of our builds. Put on one zero, their energies agreed within 0.13 meV per atom in nine of ten, but about one magnetic run in fifty ended in another state."}, "notes": ["A learned potential took the relaxation's first steps, and DFT finished it. No distortion of lower symmetry was looked for, except any that an order of spins or orbitals brings, so the crystal may be unstable against one.", "The values with spin–orbit coupling rest on a further run, with no atom moved. All the others leave it out. In our tests on four compounds of Pb, formation energies lay 0.12 eV per atom below measured enthalpies on average without the coupling, and 0.03 below with it.", "The hull is built from a list of measured and predicted phases of these elements, in the same method. Most of those were relaxed by a learned potential and then loosely by DFT, which in a few left the potential's cell as it was.", "Without spin–orbit coupling, which lowers free atoms of Tl, Pb, Bi and Po, the cohesive energy is too high.", "A label such as O1 counts that element's sites, in the structure's order.", "With spin–orbit coupling a gap in r²SCAN is usually too narrow, so it needn't be nearer the real one than the gap without."], "caution": "Some of these results are doubtful; see the notes after them.", "structure": {"cell": {"a": 5.867, "b": 5.999, "c": 10.189, "beta": 124.9}, "sites": [["Sr", "4e", 0.2614, 0.045, 0.7497], ["Bi", "2a", 0, 0, 0], ["Sb", "2d", 0.5, 0, 0.5], ["O", "4e", 0.1774, 0.0343, 0.2713], ["O", "4e", 0.2719, 0.6879, 0.0462], ["O", "4e", 0.3715, 0.2267, 0.0539]], "relaxed_in": "r²SCAN", "before_relaxation": {"source": "a calculated one from the Alexandria database", "space_group": "P2_1/c", "cell": {"a": 5.922, "b": 6.063, "c": 10.292, "beta": 124.89}, "sites": [["Sr", "4e", 0.2615, 0.0454, 0.7494], ["Bi", "2a", 0, 0, 0], ["Sb", "2d", 0.5, 0, 0.5], ["O", "4e", 0.1744, 0.0366, 0.2708], ["O", "4e", 0.2722, 0.6885, 0.0474], ["O", "4e", 0.3726, 0.2262, 0.0556]]}}, "values": {"formation_energy_eV_per_atom": -2.238, "energy_above_hull_meV_per_atom": 5, "cohesive_energy_eV_per_atom": 4.78, "band_gap_eV": 2.6, "gap_is_direct": false, "least_direct_gap_eV": 3.28, "density_g_per_cm3": 6.8, "volume_Å3_per_atom": 14.71, "magnetic_order": "none", "formation_energy_with_spin_orbit_eV_per_atom": -2.182, "band_gap_with_spin_orbit_eV": 2.25, "least_direct_gap_with_spin_orbit_eV": 2.83, "dimensions_of_bonding": 3, "is_polar": false, "nearest_neighbours_Å": {"Sb–O": 2.0, "Bi–O": 2.33, "Sr–O": 2.5}, "neighbours": {"Sr": "8 O at 2.50 to 2.99 Å [2 more O at 3.45 to 3.53 Å]", "Bi": "6 O (2 at 2.33, 2 at 2.34 and 2 at 2.35 Å) [BiO₆ octahedron, angles 87 to 93°]", "Sb": "6 O (4 at 2.00 and 2 at 2.01 Å) [SbO₆ octahedron]", "O1": "1 Sb at 2.00 Å, 1 Bi at 2.34 Å and 2 Sr at 2.50 and 2.61 Å", "O2": "1 Sb at 2.00 Å, 1 Bi at 2.33 Å and 3 Sr (1 at 2.53, 1 at 2.81 and 1 at 2.97 Å)", "O3": "1 Sb at 2.01 Å, 1 Bi at 2.35 Å and 3 Sr (1 at 2.52, 1 at 2.78 and 1 at 2.99 Å)"}, "shortest_distances_of_other_pairs_Å": {"Sr–Bi": 3.44, "Sr–Sb": 3.44}, "lowest_mixture_of_other_formulas": [{"formula": "Sr2Sb2O7", "space_group": "Imma", "share_of_atoms": 0.412, "formation_energy_eV_per_atom": -2.335, "structure_is_from": "the Materials Project"}, {"formula": "SrBi2O4", "space_group": "C2/m", "share_of_atoms": 0.35, "formation_energy_eV_per_atom": -1.855, "structure_is_from": "the Materials Project"}, {"formula": "Sr6Sb2O11", "space_group": "P1", "share_of_atoms": 0.237, "formation_energy_eV_per_atom": -2.655, "structure_is_by_analogy": true}], "energy_above_that_mixture_meV_per_atom": 5}, "notes_on_the_results": {"notes": ["Through its 8 O, Sr shares faces with 1 Bi and 1 Sb, edges with 4 Sr, 2 Bi and 2 Sb, and corners with 6 Sr, 1 Bi and 1 Sb. Through its 6 O, Bi shares faces with 2 Sr, edges with 4 Sr, and corners with 2 Sr and 6 Sb. Through its 6 O, Sb shares faces with 2 Sr, edges with 4 Sr, and corners with 2 Sr and 6 Bi.", "The formation energy is relative to fcc Sr (ferromagnetic in r²SCAN, unlike the real metal; the moments lower that metal by about 8 meV per Sr atom), rhombohedral Bi, rhombohedral Sb and O₂ molecules.", "Learned potentials relaxed some other structures of this formula and put them higher, and DFT didn't calculate them, so one may still be lower. The nearest are in space groups Pn-3 and Fm-3m, and are estimated to lie about 30 and 95 meV per atom higher.", "The relaxed crystal is itself among the listed phases, one from Alexandria.", "No moments survive from a start with parallel spins.", "The band gap is indirect, from the zone-boundary point k = (0.5, 0.5, −0.5) to the zone-boundary point k = (0.5, 0, 0). The least direct gap lies at the zone-boundary point k = (0, 0.5, 0.5). Here k is in the reciprocal axes of the conventional cell.", "Without spin–orbit coupling, a wide gap in r²SCAN of an oxide of Bi is typically within about 10% of the measured edge of absorption."]}, "run_times": {"relaxation_and_ground_state": ["The learned potential PET-MAD, first guess at the structure, which DFT may not use (20 atoms): 21 s on 4 vCPUs (AMD EPYC).", "r²SCAN single point, 2 runs (20 atoms): 11 s (24 k-points) and 23 s (36 k-points, spin-polarised) on 4 vCPUs (AMD EPYC).", "r²SCAN single point (20 atoms, 140 k-points): 10 s on 16 vCPUs (AMD EPYC).", "r²SCAN relaxation (20 atoms, 36 k-points, 5 steps): 8 s on 16 vCPUs (AMD EPYC).", "r²SCAN single point with band energies, 2 runs (20 atoms, 36 k-points): 11 s (bands at 60 k-points) and 17 s (bands at 98 k-points) on 16 vCPUs (AMD EPYC).", "r²SCAN single point with band energies (20 atoms, 36 k-points, bands at 10 k-points): 14 s on 4 vCPUs (AMD EPYC).", "r²SCAN+SOC single point with band energies, 2 runs (20 atoms, 24 k-points): 13 s (bands at 12 k-points) and 18 s (with a search for the band edges over many further k-points) on 16 vCPUs (AMD EPYC).", "Together these used 25 vCPU-minutes."]}}